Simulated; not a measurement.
{"step": "Ti(CH2)* → Ti* + CH2*", "face": "Al₃Ti(110)", "about": "Part of a network of reactions for the thermal atomic layer deposition of Al3Ti on itself. The slab was cut from the crystal at rev-vdW-DF2's lattice (a = 3.833, c = 8.610 Å), and is 8.1 Å thick, with its lowest 57% of atoms held and Al outermost. In rev-vdW-DF2 it had the lowest surface energy of 23 endings of 9 low-index faces that aren't polar, each in its smallest cell, at chemical potentials midway between those of the film's equilibria with its two neighbouring solids. In rev-vdW-DF2's tests of this slab with Cl, CO and an adatom, a finer k-mesh than the energies' moved an energy of adsorption by up to 0.03 eV (1.9%), a wider cell (where the site was the same) by 0.007 eV (0.5%), and more held layers by 0.07 eV (4.5%), where the percentages are of those energies' mean size.", "method": "Plane-wave PAW DFT in our DFT code. rev-vdW-DF2 made the structures and vibrations, from starts that learned potentials proposed, and r²SCAN+rVV10, optB88-vdW and RPBE are single points on those structures. optB88-vdW is close kin to rev-vdW-DF2, so their agreement shows little, and RPBE has no dispersion, so it binds large fragments too weakly. A star marks what is adsorbed. Each fragment is alone in its cell on a clean face, where a film that grows is crowded and rough. Energies are electronic, with no zero-point energy unless they say so. The slab is Al66Ti18, with its lowest 48 atoms held, in a cell of 1.40 nm² by 25 Å, with a dipole correction. Its k-mesh is 2×2 shifted for structures and 3×3 shifted for energies, which are extrapolated from a Gaussian smearing of 0.2 eV. Each energy had a search for lower electronic states. rev-vdW-DF2's also tested for a magnet, and the other methods have spin only where it found one. Wavenumbers are with the slab held still, so by the reduced mass the stretch of a bond to one of its atoms is too low, by up to about half where that atom is much the lighter. Reactants and products are each at their lowest found, and apart, from runs that aren't among those timed here. Atoms count as bonded within 1.22 times the sum of their covalent radii plus 0.1 Å, and hollows of different stacking aren't told apart.", "search": "The learned potential PET-MAD began 18 scans and 40 guesses with the bonds half made, and refined the lowest, which it also tried at 24 other places. Another learned potential climbed from 32 copies of the lowest tops. DFT tried 4 of the lowest paths, and a lower one may exist. Moves between sites and conformers are taken to be faster than the step. One calculator jumped between all these structures, which is the likely cause of any warning on its trajectory's energy.", "known_errors": ["Against 15 barriers of small molecules on Ru, Rh, Ir and NiAl, derived from measurements (three are those of functionals that match molecular beams, one of them RPBE), the mean absolute error was 0.41 eV (46% of the mean size) in rev-vdW-DF2, 0.50 (55%) in r²SCAN+rVV10, 0.35 (39%) in optB88-vdW and 0.16 (18%) in RPBE. On average rev-vdW-DF2 put the 7 from the gas 0.56 eV (77%) too low, the 5 splittings on the surface 0.29 eV (31%) too low and the 3 recombinations 0.28 eV (22%) too high. In rev-vdW-DF2, 29 differences between them of over 0.2 eV (0.87 on average) were 58% off, and 86% had the right sign. So rev-vdW-DF2 missed our pass mark (0.2 eV and 25%, with differences under 50% off and 85% right in sign). RPBE met it. Trends between faces are barely tested. No measured case had a halogen, a precursor or a large ligand, or was on Mo or a silicide.", "In all 26 whole reactions that were checked against tabulated enthalpies (of metal halides, carbonyls and RuO₄), all four methods put the way from the gaseous precursor to the film too far uphill, by a mean 1.6 to 1.9 eV a molecule (47% to 57% of the mean size). Their spread doesn't show this error, and how it's shared among the steps is unknown.", "A random 162 steps were searched again on PET-MAD alone, about three times as hard and from another seed. In rev-vdW-DF2 its top was over 0.1 eV lower (about 14% of a typical barrier) in 24, and that much higher in 11. Only 10 of the lower ones were converged saddles that lead to the products, and those were at most 0.5 eV lower.", "As a test of the program alone, VASP made r²SCAN+rVV10 single points on the same structures for 1099 steps of smaller fragments without spin. Its barriers differed from our DFT code's by a mean 0.004 eV (0.6% of their mean size), and by at most 0.03."], "outcome": "The top is a saddle that was converged on DFT's forces, with a negative curvature along its mode. DFT relaxations from its two sides gave the structures before and after it. Those could stop at 0.05 eV/Å, so either may be a shelf and no true minimum.", "top_above_the_reactants_eV": {"rev-vdW-DF2": 0.74, "r²SCAN+rVV10": 0.72, "optB88-vdW": 0.69, "RPBE": 0.73, "range": "0.05 eV, 7% of their mean size (0.05 eV without RPBE)"}, "reaction_energy_eV": {"rev-vdW-DF2": 0.6, "r²SCAN+rVV10": 0.57, "optB88-vdW": 0.56, "RPBE": 0.61, "range": "0.05 eV, 9% of their mean size (0.04 eV without RPBE)", "signs": "agree"}, "rates": {"about": "By transition-state theory, at kT/h over the highest in free energy of the top and the two sides, with no tunnelling, diffusion or count of equivalent paths. Where two fragments meet, a constant is per site, and is to be multiplied by both coverages. The adsorbate's atoms vibrate harmonically on a rigid slab, with imaginary modes and those under 50 cm⁻¹ raised to that, which understates the entropy of what is loosely bound.", "°C": [200, 300, 400], "forward": {"rev-vdW-DF2_zero_point_change_to_the_top_eV": -0.02, "rev-vdW-DF2_prefactor_over_the_top_at_300_°C_per_s": "7.8e+12", "log10_rate_constant_per_s": {"rev-vdW-DF2": [5.2, 6.6, 7.5], "r²SCAN+rVV10": [5.5, 6.8, 7.7], "optB88-vdW": [5.7, 7.0, 7.9], "RPBE": [5.3, 6.7, 7.6], "range": [0.5, 0.4, 0.4], "range_without_RPBE": [0.5, 0.4, 0.4]}}, "backward": {"rev-vdW-DF2_zero_point_change_to_the_top_eV": -0.01, "rev-vdW-DF2_prefactor_over_the_top_at_300_°C_per_s": "4.3e+12", "log10_rate_constant_per_s": {"rev-vdW-DF2": [11.1, 11.4, 11.6], "r²SCAN+rVV10": [11.1, 11.4, 11.6], "optB88-vdW": [11.2, 11.5, 11.7], "RPBE": [11.4, 11.6, 11.8], "range": [0.3, 0.2, 0.2], "range_without_RPBE": [0.1, 0.1, 0.1]}}}, "in_rev-vdW-DF2": {"apart": {"Ti(CH2)*": "Ti to 4 Al and 1 Ti; C to 2 Al", "Ti*": "Ti to 4 Al and 1 Ti", "CH2*": "C to 2 Al and 1 Ti"}, "along_the_path": {"before": {"eV_against_the_top_on_the_structures_mesh": -0.35, "parting_Ti1–C2_Å": 2.31, "bonded": "Ti to 5 Al and 1 Ti; C to 2 Al"}, "top": {"eV_against_the_top_on_the_structures_mesh": 0.0, "parting_Ti1–C2_Å": 4.17, "bonded": "Ti to 5 Al and 1 Ti; C to 2 Al"}, "after": {"eV_against_the_top_on_the_structures_mesh": -0.01, "parting_Ti1–C2_Å": 4.25, "bonded": "Ti to 5 Al and 1 Ti; C to 2 Al and 1 Ti"}}, "at_the_top": {"bonds_to_the_slab_Å": {"Ti1–Ti(s)": [2.41], "Ti1–Al(s)": [2.69, 2.77, 2.82, 2.82, 3.18], "C2–Al(s)": [1.97, 1.99]}, "own_bonds_Å": {"C2–H3": 1.1, "C2–H4": 1.11}, "bader_charge_e": -0.93, "bader_charges_e": {"Ti1": 0.52, "C2": -1.48, "H3": 0.03, "H4": -0.01}, "work_function_eV": {"clean": 4.3, "with_it": 4.01}, "d_band_centre_of_the_bonded_atoms_when_clean_eV": 1.23, "moment_of_the_cell_μB": 1.34, "largest_move_of_a_slab_atom_Å": 0.2, "wavenumbers_cm-1": "41i 109 181 190 381 447 476 526 722 1297 2820 2971", "structure_Å": "Ti1 0.00 0.00 1.02; C2 3.02 -2.88 1.15; H3 3.00 -2.46 2.17; H4 3.03 -3.98 1.28; Ti(s) 0.30 -0.07 -1.38; Al(s) -2.40 -0.05 -1.07; Al(s) -1.14 -2.34 0.07; Al(s) 1.61 2.12 0.07; Al(s) 1.48 -2.21 0.08; Al(s) -1.13 2.25 0.07; Al(s) 4.49 -2.11 0.09"}}, "doubts": ["Some of these results are doubtful; see the notes after them."], "notes_on_the_results": {"doubts": ["Ti(CH2)* had the program's warning on its electronic state: unconfirmed state.", "The top had the program's warning on its electronic state: unconfirmed state."]}, "run_times": ["a search for a fragment's poses with the learned potential PET-MAD (88 atoms): 145 s on 16 vCPUs (AMD EPYC).", "a search for a step's saddles with the learned potential PET-MAD (88 atoms): 676 s on 16 vCPUs (Intel Xeon).", "rev-vdW-DF2 search for a saddle and its ends in our DFT code, with the learned potential PET-MAD choosing the steps, 2 runs (88 atoms): 783 to 1,346 s each on 16 vCPUs (AMD EPYC).", "rev-vdW-DF2 relaxation of a slab in our DFT code (84 atoms): 22 s on 16 vCPUs (AMD EPYC).", "rev-vdW-DF2 single point on a slab in our DFT code, with a search for lower electronic states, 3 runs (84 to 88 atoms): 16 to 228 s each on 16 vCPUs (AMD EPYC).", "r²SCAN+rVV10 single point on a slab in our DFT code, with a search for lower electronic states, 2 runs (84 to 88 atoms): 87 to 804 s each on 16 vCPUs (AMD EPYC).", "optB88-vdW single point on a slab in our DFT code, with a search for lower electronic states, 2 runs (84 to 88 atoms): 23 to 165 s each on 16 vCPUs (AMD EPYC).", "RPBE single point on a slab in our DFT code, with a search for lower electronic states, 2 runs (84 to 88 atoms): 21 to 130 s each on 16 vCPUs (AMD EPYC).", "searches for saddles and their ends with a learned potential, and not DFT (88 atoms): 27 s on one shared H100.", "rev-vdW-DF2 force constants of an adsorbate by finite differences in our DFT code (88 atoms): 538 s on 16 vCPUs (AMD EPYC)."]}